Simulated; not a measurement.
{"formula": "Rb3KTl4Cl8", "space_group": "R-3m", "property": "band gap", "method": {"name": "HSE06, without phonons or spin–orbit coupling, but for the values that name the coupling", "program": "dft", "known_error": "In our tests on ten halides of Tl or Pb, HSE06 without spin–orbit coupling missed the measured gap by 0.3 eV on average, either way."}, "notes": ["Whether the gap is direct is left open, since the calculated cell is nearly 4 copies of a smaller one, whose bands it folds together.", "The change that spin–orbit coupling makes to the gap is from HSE06 made self-consistent with it.", "In our tests on five halides of Tl or Pb, HSE06's gap with the coupling was 0.4 to 1.0 eV narrower than the measured one."], "values": {"band_gap_eV": 4.54, "gap_type": null, "least_direct_gap_eV": null, "band_gap_with_spin_orbit_eV": 4.36}, "structure": {"cell": {"a": 9.075, "c": 22.265}, "sites": [["Rb", "9d", 0.5, 0, 0.5], ["K", "3b", 0, 0, 0.5], ["Tl", "3a", 0, 0, 0], ["Tl", "9e", 0.5, 0, 0], ["Cl", "6c", 0, 0, 0.2513], ["Cl", "18h", 0.1637, 0.8363, 0.5831]], "relaxed_in": "r²SCAN+rVV10", "starting_structure": "a calculated one from the Alexandria database"}, "ground_state": {"method": "r²SCAN+rVV10", "program": "dft", "energy_above_hull_meV_per_atom": 26, "band_gap_eV": 3.92, "band_gap_with_spin_orbit_eV": 3.73, "magnetic_order": "none"}, "run_times": {"this_property": ["HSE06 single point with band energies (16 atoms, 2×2×2 k-mesh, bands at 1 k-point): 7 s on 16 vCPUs (AMD EPYC).", "HSE06 single point (16 atoms, 2×2×2 k-mesh): 10 s on 16 vCPUs (Intel Xeon).", "HSE06+SOC single point (16 atoms, 2×2×2 k-mesh): 68 s on 16 vCPUs (Intel Xeon).", "Together these used 23 vCPU-minutes."]}}